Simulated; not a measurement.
{"formula": "NbCo8", "space_group": "I4/mmm", "property": "magnetocrystalline anisotropy and orbital moments", "method": {"name": "r²SCAN with spin–orbit coupling, in the projected form, by second variation, summed by tetrahedra, without the spins' canting", "program": "dft", "known_error": "On 20 ferromagnetic metals in our tests, given their measured structures and orders, it had the measured easy direction for 16 and the anisotropy constant within a factor of two for 10, but another order can reverse its sign. r²SCAN has no unique form for spins that can tilt. On 60 random magnets with small cells, in the DFT code but with smearing, older PAW data and coarser k-meshes, the spin–orbit part in its multicollinear form, which we trust less, differed from the projected form's by a median of 21%, and had the other sign for 6."}, "notes": ["The anisotropy is for 0 K, and includes the dipolar energy. We haven't tested the orbital moments against measurements.", "An element's sites are numbered as they come in the structure.", "The remaining notes are on the crystal's structure and ground state.", "r²SCAN puts the magnetic metals Cr, Fe and Co too low in energy beside many of their compounds, so one that has been made can seem unstable, most of all where that element is among its competing phases.", "r²SCAN can give a metal moments that are too large, or that the real one lacks, and can choose the wrong order."], "structure": {"cell": {"a": 7.587, "c": 3.585}, "sites": [["Nb", "2a", 0, 0, 0], ["Co", "8h", 0.3255, 0.3255, 0], ["Co", "8i", 0.3418, 0, 0]], "relaxed_in": "r²SCAN", "starting_structure": "a calculated one from the Alexandria database"}, "values": {"anisotropy_constant_MJ_per_m3": -0.6, "anisotropy_energy_meV_per_magnetic_atom": -0.048, "easy_plane_at_right_angles_to": "c", "direction_is_clear_of_the_k_point_error": true, "field_that_turns_it_out_of_the_plane_T": 1.1, "spin_magnetisation_T": 1.36, "orbital_moments_μB": {"spins along c": {"Nb": -0.023, "Co1": 0.072, "Co2": 0.064}, "spins along a": {"Nb": -0.013, "Co1": 0.07, "Co2": 0.069}}}, "ground_state": {"method": "r²SCAN", "program": "dft", "energy_above_hull_meV_per_atom": 89, "magnetic_order": "ferrimagnetic"}, "notes_on_the_results": {"notes": ["Spin–orbit coupling is added to the collinear state by second variation. In r²SCAN the spin moments within atomic spheres are Nb −0.50, Co1 1.69, Co2 1.73 μB. The magnetic atoms are taken to be those of Co1 and Co2.", "The spins lie in the plane at right angles to c. Along c they cost 0.048 meV per magnetic atom more, so K = −0.60 MJ/m³, to within about 0.02 from the k-points and how they are summed.", "In meV per magnetic atom, the energy along a less that along c is made of −0.048 from spin–orbit coupling in second variation with smearing, −0.003 from removing the smearing and +0.003 from the dipolar fields between the atoms (without a sample's shape). Half the change in each element's spin–orbit energy is Nb −0.011, Co −0.036. That splits what two elements cause together equally between them, and would add up to the first part if second order were exact.", "Orbital moments are means over a site's atoms, projected on orthogonalised (Löwdin) atomic orbitals, in second variation, and positive where parallel to the atom's spin.", "As a magnet it has no easy axis, and so no magnetic hardness.", "The dipolar part is summed over the spin density of the run without spin–orbit coupling. It leaves out each atom's field on itself, taking an atom to be all the points that lie nearest to it.", "In its projected form, r²SCAN sees the spin density only along the direction that is being tested, so a tilt of the spins away from that direction has no exchange field. Symmetry lets the spins cant when they lie along some of these directions. The projected form leaves out the energy of that canting, which can exceed the whole anisotropy, and reverse its sign.", "The finest k-mesh has 3,000 points. The directions' energies are summed on it by tetrahedra, which have no smearing but converge more slowly with the k-mesh. The density, the spin and orbital moments and the elements' shares have a Gaussian smearing of 0.1 eV. The PAW data and the cutoff, of 561 eV, are the defaults of the DFT code."]}, "run_times": {"this_property": ["r²SCAN single point (9 atoms, 375 k-points, spin-polarised): 45 s on 4 vCPUs (Intel Xeon).", "NumPy and SciPy, dipolar sum over the spin density: 7 s on 4 vCPUs (Intel Xeon).", "r²SCAN single point with force-theorem magnetic anisotropy, continued from the converged state (9 atoms, 375 k-points, 3,000-point k-mesh for the non-self-consistent bands, spin-polarised): 5.5 min on 4 vCPUs (Intel Xeon).", "Together these used 25 vCPU-minutes."]}}